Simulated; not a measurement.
{"formula": "Ba3Sc4O9", "space_group": "R-3m", "property": "point defect", "of": {"defect": "Cl on O's site", "site": ["O", "18h", 0.1614, 0.8386, 0.7769]}, "method": {"name": "r²SCAN supercell at one k-point, searched from several starting structures in PBEsol, relaxed in VASP, given its energies by single points in our DFT code, corrected for its size, and set against HSE06's band edges", "program": "VASP 6.6.1 for the supercells' structures, with our DFT code for their energies, our DFT code for the band edges and the permittivity, and pydefect 0.10.1 for the correction", "known_error": "Twenty donors' levels were 0.15 eV from measured ones on average, but the seven deeper than 0.1 eV were 0.4 off and the worst 1.4; formation energies were 0.5 eV off for Schottky and Frenkel pairs, nearly all in halides, and a like calculation of neutral oxygen vacancies was 0.8 eV off. All those tests but the oxygen vacancies' had VASP's energies for the supercells, and not our DFT code's. The cells weren't relaxed again in our DFT code, which would usually change the energies only slightly. A capture's relaxation and emission peak are more sensitive to that."}, "notes": ["Charges from +1 to −1 were calculated, in a supercell of 64 atoms whose images lie 10.4 Å apart. There, at one mean-value k-point, away from Γ, VASP relaxed nine defect structures with PBEsol, and then, with r²SCAN, the best at each charge that the defect held. A relaxation stops, often at its first step in the second functional, once it is predicted to gain under 4 meV more in the first or 8 meV in the second, and that gain is counted. One that runs out of steps may have up to 50 meV left. The size correction (after Kumagai and Oba) uses a static permittivity of 24 to 31 by axis. Of two sites it is on the one that is lowest at a charge of +1, by 0.59 eV in PBEsol. Its other charges were started only there, and on another site its levels may differ.", "The remaining notes are on the crystal's structure and ground state.", "The gap in r²SCAN is typically 20 to 30% too narrow, by our tests."], "caution": "Some of these results are doubtful; see the notes after them.", "values": {"host_band_gap_eV": 4.95, "stable_charges": [1, 0], "further_charges_may_be_stable": true, "transition_levels": [{"charges": "+1/0", "above_valence_band_eV": 4.22, "below_conduction_band_eV": 0.74, "kind": "electron localised at the defect"}], "formation_energy_with_fermi_level_at_valence_band_top_eV": {"+1": -1.51, "0": 2.71}, "formation_energy_with_fermi_level_in_mid_gap_eV": 0.96, "growth_for_these_energies": {"favours_the_defect": "most", "chemical_potentials_from_elements_at_0_K_eV": {"Cl": -4.68, "O": -5.91}, "in_equilibrium_with": ["elemental Ba", "solid BaSc₂O₄ from the Materials Project", "solid Ba₃Sc₂O₅Cl₂ (structure by analogy)"]}, "unpaired_electrons": {"+1": 0, "0": 1}, "capture_of_a_carrier": {"charge_before": 0, "captures": "hole", "zero_phonon_line_eV": 4.22, "relaxation_energy_eV": 0.86, "mean_phonon_energy_meV": 54, "huang_rhys_factor": 15.7, "classical_barrier_to_nonradiative_capture_eV": 3.3, "emission_peak_if_radiative_eV": 3.36, "emission_width_at_300_K_eV": 0.57}}, "structure": {"cell": {"a": 5.789, "c": 23.816}, "sites": [["Ba", "3a", 0, 0, 0], ["Ba", "6c", 0, 0, 0.4211], ["Sc", "6c", 0, 0, 0.1577], ["Sc", "6c", 0, 0, 0.2821], ["O", "9e", 0.5, 0, 0], ["O", "18h", 0.1614, 0.8386, 0.7769]], "relaxed_in": "r²SCAN", "starting_structure": "a calculated one, made by putting other elements into a structure from the Materials Project or the Crystallography Open Database and relaxing it with the learned potential PET-OMat"}, "ground_state": {"method": "r²SCAN", "program": "our DFT code", "energy_above_hull_meV_per_atom": 0, "magnetic_order": "none"}, "notes_on_the_results": {"notes": ["Aligned by the mean electrostatic potential, HSE06's valence-band top lies 0.68 eV below r²SCAN's, and its conduction-band bottom 0.35 eV above r²SCAN's, whose gap is 3.92 eV with the supercell's settings. Unless it is said below, a deep level stays put while those edges move, so its depth changes by that edge's shift.", "The formation energies and levels are from single points in our DFT code with r²SCAN, at the same k-point, on the structures that VASP relaxed: the perfect cell's and the defect's at charges of +1 and 0, and also as the trapped electron distorts it. The elements' energies are our DFT code's too, as the chemical potentials are. The structures, the spins, the orbitals that decide which states count and the relaxation that follows a capture are VASP's. So are r²SCAN's own gap and band edges above, and the energy by which the perfect crystal traps a carrier, which therefore compares only roughly with the energies here.", "At the level (+1/0) the electron is localised on a single Sc (one with 1 Cl and 5 O neighbours). Its energy is taken from the orbital that it fills, in the distorted cell with that orbital empty, since r²SCAN would spread it out, and moves with the conduction-band bottom from r²SCAN to HSE06. It isn't known whether the defect can turn negative, since no starting structure put a second electron into the first one's distortion.", "At a charge of +1, it has 3 Sc at 2.41 to 2.84 Å, 3 O at 2.85 to 2.92 Å and 3 Ba at 3.01 to 3.04 Å, where O had 3 Sc at 2.06 to 2.25 Å, 3 O at 2.69 to 2.99 Å and 3 Ba at 2.94 to 3.14 Å, and lies 0.5 Å off the site. At a charge of 0 the defect has the localised electron. 47% of its orbital is on one Sc, with 24% in all on two Ba nearby. The Sc's 5 bonds to O, of 2.06 to 2.18 Å, lengthen by between 0.01 and 0.23 Å, and its bond to Cl, of 2.41 Å, lengthens by 0.05 Å. The Sc moves 0.21 Å relative to those neighbours.", "At a charge of 0 the defect can capture a hole from the valence-band top, which frees 4.22 eV. The atoms then move, by 2.2 amu^½ Å in mass-weighted distance, and give 0.86 eV to phonons, so the emission peaks at 3.36 eV. Of that relaxation, 0.33 eV is the correction for the cell's size, mostly for the ions' polarisation beyond it. The motion and its forces are only those within the cell. By the forces that set off that motion, the phonons' mean energy is 54 meV, and so the Huang–Rhys factor is 16. That makes the band 0.51 eV wide at half its height in the cold, and 0.57 eV at 300 K. The two states' parabolas cross 3.3 eV up, which is the classical barrier to capture without light. Any error in HSE06's gap passes into these energies. Stiff modes rule the phonons' mean energy, so the Huang–Rhys factor is a lower bound. The hole is taken from its band's edge, though by this method it first traps itself in this crystal, by 0.41 eV, which would lower the zero-phonon line by as much. In our tests in GaN, this method's emission peaks were 0.15 to 0.9 eV too low.", "At a charge of −1 the extra electrons spread widely from each of the search's usual starting structures that settled in PBEsol, whose conduction band lies too low. A DX centre isn't ruled out.", "Whether the perfect crystal traps an electron as deeply isn't known.", "Cl₂ and O₂ are taken as no richer than at 1000 K and 1 bar, and all else is at 0 K. With the Fermi level less than 1.51 eV above the valence-band top its energy is below zero, so it would form until it had pushed the Fermi level back.", "Only the nearest neighbours are listed, so longer bonds may be left out. HSE06 often makes so wide a gap too narrow, by a few tenths of an eV or, in the widest, by over 2 eV, so levels may lie further from one edge or both than is given, and one just inside the true gap may be missed. The edges' error also passes into the formation energies of charged states, and of those with a shallow or localised carrier."]}, "run_times": {"this_property": ["Our DFT code, r²SCAN single point, 5 runs: from 5 s (16 atoms, 49 k-points) to 39 s (64 atoms, 1 k-point, spin-polarised) on 4 vCPUs, summing to 1.7 min.", "Our DFT code, HSE06 single point with band energies (16 atoms, 25 k-points, bands at 4 k-points): 52 s on 16 vCPUs (AMD EPYC).", "Our DFT code, r²SCAN single point with band energies, 2 runs (16 atoms, 108 k-points): 9 s (bands at 4 k-points) and 17 s (bands at 14 k-points) on 4 vCPUs.", "Our DFT code, r²SCAN DFPT Γ-point phonons, permittivity and Born charges with their ground state (16 atoms, 49 k-points, further k-points of its own for the field's response): 27 s on 16 vCPUs (AMD EPYC).", "pydefect, finite-size charge corrections, 15 runs: 2 to 3 s each on 4 vCPUs, summing to 36 s.", "Its runs, timed or not, include those on the perfect crystal, and any on an element, but not those behind its hull of competing phases."]}}